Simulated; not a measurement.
{"formula": "ZrRhIn", "space_group": "P-62m", "property": "relaxed structure and formation energy", "method": {"name": "r²SCAN", "program": "dft", "known_error": "On alloys and other crystals with few anions or none in our tests, it missed measured formation enthalpies by 0.05 eV per atom and volumes by 1.5% on average. Its competing phases and elements may have used any of our builds. Put on one zero, their energies agreed within 0.13 meV per atom in nine of ten, but about one magnetic run in fifty ended in another state."}, "notes": ["A learned potential took the relaxation's first steps, and DFT finished it. No distortion of lower symmetry was looked for, except any that an order of spins or orbitals brings, so the crystal may be unstable against one.", "The hull is built from a list of measured and predicted phases of these elements, in the same method. Most of those were relaxed by a learned potential and then loosely by DFT, which in a few left the potential's cell as it was.", "In our tests the cohesive energies of 22 transition metals missed by 0.4 eV per atom on average, and a compound carries its elements' errors in proportion.", "The states at the Fermi level are averaged over about 0.1 eV.", "A label such as Rh1 counts that element's sites, in the structure's order.", "The formation energy is relative to ω-Zr (lower in r²SCAN than its usual form), fcc Rh and tetragonal In.", "Our list of phases has no other structure of this formula, so none was compared."], "structure": {"cell": {"a": 7.611, "c": 3.376}, "sites": [["Zr", "3f", 0.395, 0, 0], ["Rh", "1a", 0, 0, 0], ["Rh", "2d", "1/3", "2/3", 0.5], ["In", "3g", 0.7258, 0, 0.5]], "relaxed_in": "r²SCAN", "before_relaxation": {"source": "a calculated one from the Alexandria database", "space_group": "P-62m", "cell": {"a": 7.564, "c": 3.5}, "sites": [["Zr", "3f", 0.3986, 0, 0], ["Rh", "1a", 0, 0, 0], ["Rh", "2d", "1/3", "2/3", 0.5], ["In", "3g", 0.7291, 0, 0.5]]}}, "values": {"formation_energy_eV_per_atom": -0.72, "energy_above_hull_meV_per_atom": 28, "cohesive_energy_eV_per_atom": 5.23, "band_gap_eV": 0.0, "states_at_fermi_level_per_eV_per_atom": 0.69, "unenhanced_sommerfeld_coefficient_mJ_per_K2_per_mol_of_atoms": 1.64, "density_g_per_cm3": 9.09, "volume_Å3_per_atom": 18.82, "magnetic_order": "none", "dimensions_of_bonding": 3, "is_polar": false, "nearest_neighbours_Å": {"Rh–In": 2.68, "Zr–Rh": 2.88}, "neighbours": {"Zr": "5 Rh (4 at 2.88 and 1 at 3.01 Å), 6 In (2 at 3.03 and 4 at 3.16 Å) and 2 Zr at 3.38 Å", "Rh1": "6 In at 2.68 Å and 3 Zr at 3.01 Å", "Rh2": "3 In at 2.79 Å, 6 Zr at 2.88 Å and 2 Rh at 3.38 Å", "In": "4 Rh (2 at 2.68 and 2 at 2.79 Å), 6 Zr (2 at 3.03 and 4 at 3.16 Å) and 2 In at 3.38 Å"}, "lowest_mixture_of_other_formulas": [{"formula": "Zr3Rh2In3", "space_group": "P-62m", "share_of_atoms": 0.667, "formation_energy_eV_per_atom": -0.697, "structure_is_by_analogy": true}, {"formula": "Rh2ZrIn", "space_group": "I4/mmm", "share_of_atoms": 0.333, "formation_energy_eV_per_atom": -0.85, "structure_is_from": "OQMD"}], "energy_above_that_mixture_meV_per_atom": 28}, "notes_on_the_results": {"notes": ["The relaxed crystal is itself among the listed phases, one built by analogy with a form of ZrRhGa.", "No lower state came from starting with parallel or opposed spins."]}, "run_times": {"relaxation_and_ground_state": ["The learned potential PET-MAD, first guess at the structure, which DFT may not use (9 atoms): 20 s on 4 vCPUs (AMD EPYC).", "r²SCAN single point, 9 runs (9 atoms): from 10 s (300 k-points, light settings) to 22 s (735 k-points) on 4 vCPUs (AMD EPYC), summing to 2.3 min.", "r²SCAN single point, 3 runs (18 atoms, spin-polarised, light settings): from 15 s (150 k-points) to 33 s (198 k-points) on 16 vCPUs (AMD EPYC), summing to 76 s.", "r²SCAN relaxation (9 atoms, 275 k-points, 5 steps): 24 s on 4 vCPUs (AMD EPYC).", "r²SCAN single point with band energies (9 atoms, 300 k-points, bands at 140 k-points): 9 s on 16 vCPUs (AMD EPYC).", "Together these used 35 vCPU-minutes."]}}